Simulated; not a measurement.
{"formula": "Ti6Si2B", "space_group": "P-62m", "property": "dilute substitutional solute", "of": {"solute": "Cu"}, "method": {"name": "r²SCAN supercell, relaxed in a fixed cell and corrected for its strain", "program": "dft", "known_error": "In pure non-magnetic metals, plain r²SCAN missed 22 measured heats of solution by 0.13 eV on average and up to 0.5, 32 changes of volume by 0.6 Å³ and up to 3.8, with transition metals' the worst, and 18 bindings with a vacancy by 0.07 eV and up to 0.2, and all three heats at saturation were 0.3 to 0.7 eV too high; no compound was checked."}, "notes": ["One atom of Cu took the place of one of Si or B or Ti in a supercell of 54 atoms that repeats every 9.5 Å, and the atoms were relaxed in the fixed cell. Each of four unlike sites was calculated.", "An element's sites are numbered in the order in which the structure lists them."], "structure": {"cell": {"a": 6.771, "c": 3.305}, "sites": [["Ti", "3f", 0.2386, 0, 0], ["Ti", "3g", 0.5998, 0, 0.5], ["Si", "2c", "1/3", "2/3", 0], ["B", "1b", 0, 0, 0.5]], "relaxed_in": "r²SCAN", "starting_structure": "a measured one from the Crystallography Open Database"}, "values": {"replaces": "Si", "heat_of_solution_from_its_element_eV": 0.46, "chemical_potential_of_the_replaced_atom_for_that_heat_from_its_element_eV": -2.23, "heat_of_solution_at_saturation_eV": 0.81, "change_of_volume_Å3_per_solute_atom": 0.8}, "ground_state": {"method": "r²SCAN", "program": "dft", "energy_above_hull_meV_per_atom": 0, "magnetic_order": "none"}, "notes_on_the_results": {"notes": ["Its heat of solution on Si is 0.46 eV, counted from fcc Cu (space group Fm-3m). That is for the growth of the host that favours the solute most, with a chemical potential, counted from the element at 0 K, of −2.23 eV for Si, in equilibrium with elemental Ti and solid TiB from the Materials Project. The heat would be 0.69 eV on B, 1.18 eV on Ti1 and 2.00 eV on Ti2, in the growth that favours each. So those differences needn't be site preferences. The Cu prefers the site of Si to that of B by 0.41 eV where the host is grown poorest in Si, the site of Si to that of B by 0.14 eV where it is poorest in B, and the site of Si to that of B by 0.24 eV where it is poorest in Ti. At saturation the heat on Si is 0.81 eV, with chemical potentials, counted from the elements at 0 K, of −0.35 eV for Cu and −2.23 eV for Si, in equilibrium with elemental Ti, solid TiB from the Materials Project and solid Ti₂Cu from the Materials Project. The higher the heat at saturation, the less dissolves.", "With the Cu on Si, relaxing moves the nearest atoms: 9 Ti by 0.02 Å outwards on average. The Cu stays on the site, and as nearest neighbours has 9 Ti at 2.63 to 2.68 Å. By the cell's stress and the host's bulk modulus, each atom of Cu would swell the crystal by 0.8 Å³, or 5% of a mean atom's volume. The Cu has next to no moment.", "On B the Cu would change the volume by +9.2 Å³, and has 9 Ti at 2.42 to 2.76 Å. On Ti1 it would change the volume by −5.8 Å³, and has 2 B at 2.25 Å and 2 Si at 2.66 Å. On Ti2 it would change the volume by −2.9 Å³, and has 4 Si at 2.59 Å, 6 Ti at 2.79 to 2.98 Å and 1 B at 3.13 Å.", "No site between the atoms was calculated. Each cell was relaxed again after the Cu had been pushed 0.3 Å off its place, so that no symmetry could hold it. That gained no more than 0.02 eV. A lower form may still have been missed. Zero-point motion and the entropy of vibrations are left out."]}, "run_times": {"this_property": ["Choice of a supercell: 3 s on 16 vCPUs (AMD EPYC).", "r²SCAN single point, 11 runs: from 26 s (9 atoms, 1,050 k-points) to 3.9 min (54 atoms, 175 k-points, spin-polarised) on 16 vCPUs (AMD EPYC), summing to 17 min.", "r²SCAN relaxation in a fixed cell, 13 runs (54 atoms, 3×3×3 k-mesh): from 26 s (5 steps) to 2.2 min (spin-polarised, 5 steps) on 16 vCPUs (AMD EPYC), summing to 12 min.", "Together these used 7.8 vCPU-hours.", "Its runs, timed or not, include those on the perfect crystal, but not any shared ones behind its elements' energies and its competing phases."]}}